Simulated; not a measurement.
{"series": "Core levels of the products of the adsorption of compounds of S on bare NiSi(010), in the setting Pnma, whose b is the shortest axis", "what_changes": "the ligands", "about": "These values are gathered from the members' own records, and the series may have further members that aren't given here. A pair of members is compared in the methods that have both. The methods disagree on it if two put it in opposite orders, each by more than any stated margin, and it's otherwise too close to tell if one is within that margin. Signs are counted likewise. A percentage is null where the mean size is within the margin. Agreement between methods doesn't show that they're right.", "quantities": [{"quantity": "shift of the named atom's line from the free molecule's, in eV", "methods_and_checks": ["Plane-wave PAW DFT in VASP 6.6.1, as the difference of total energies with and without a core hole, corrected on a surface for the hole's periodic images. Each functional takes the same structure, which r²SCAN+rVV10 in our DFT code relaxed, mostly from a learned potential's proposal. Each element's binding energies are tied to one measured line, so the functionals' agreement on their size shows little, and it's their changes between members that test them. The runs have a frozen core, and on our test molecules r²SCAN's 2p shifts of Al, Si, P and S were on average 6 to 7% larger than all-electron PySCF's, by up to 0.6 eV, and some metals' were off by as large a share or more. A small shift whose initial- and final-state parts nearly cancel can be off by a larger one. A member with unlike atoms of an element gives the sort that its note names. Unless the quantity names an element, that atom can be of another element from one member to the next, as the one that binds comes first. Outside metals each face has its own zero, its vacuum level, so a change of binding energy between faces includes that of their potentials, and spectra wouldn't show it as it stands. Members can differ in their site and coverage, and their own records have the known errors."], "members": [{"member": "SOCl2", "note": "2p3/2 of Cl, bonded to Si of the surface; counted from free SOCl2's Cl bonded to S; its sort is unchecked against measurements", "r²SCAN": -3.28, "RPBE": -3.34, "PBEsol": -3.23}, {"member": "SF4", "note": "2p3/2 of S in F2S, bonded to 2 F, and to Ni of the surface; counted from free SF4's S bonded to 4 F; its sort is unchecked against measurements", "r²SCAN": -7.82, "RPBE": -7.69, "PBEsol": -7.5}, {"member": "SF6", "note": "2p3/2 of S in F3S, bonded to 3 F, and to Ni of the surface; counted from free SF6's S bonded to 6 F; its sort is unchecked against measurements", "r²SCAN": -7.82, "RPBE": -7.69, "PBEsol": -7.49}], "agreement": {"margin": 0.1, "all methods": {"on_each_member's_sign": {"agree": 3, "disagree": 0}, "on_each_pair's_order": {"agree": 2, "disagree": 0, "too_close_to_tell": 1}}, "RPBE against r²SCAN": {"on_each_member's_sign": {"agree": 3, "disagree": 0}, "on_each_pair's_order": {"agree": 2, "disagree": 0, "too_close_to_tell": 1}, "mean_difference": 0.0667, "mean_absolute_difference_as_percent_of_the_mean_size": 1.7, "mean_absolute_difference_in_changes_between_members_as_percent_of_their_mean_size": 4.2}, "PBEsol against r²SCAN": {"on_each_member's_sign": {"agree": 3, "disagree": 0}, "on_each_pair's_order": {"agree": 2, "disagree": 0, "too_close_to_tell": 1}, "mean_difference": 0.233, "mean_absolute_difference_as_percent_of_the_mean_size": 3.7, "mean_absolute_difference_in_changes_between_members_as_percent_of_their_mean_size": 6.2}}}, {"quantity": "S 2p3/2 binding energy from the Fermi level, in eV", "methods_and_checks": ["Plane-wave PAW DFT in VASP 6.6.1, as the difference of total energies with and without a core hole, corrected on a surface for the hole's periodic images. Each functional takes the same structure, which r²SCAN+rVV10 in our DFT code relaxed, mostly from a learned potential's proposal. Each element's binding energies are tied to one measured line, so the functionals' agreement on their size shows little, and it's their changes between members that test them. The runs have a frozen core, and on our test molecules r²SCAN's 2p shifts of Al, Si, P and S were on average 6 to 7% larger than all-electron PySCF's, by up to 0.6 eV, and some metals' were off by as large a share or more. A small shift whose initial- and final-state parts nearly cancel can be off by a larger one. A member with unlike atoms of an element gives the sort that its note names. Unless the quantity names an element, that atom can be of another element from one member to the next, as the one that binds comes first. Outside metals each face has its own zero, its vacuum level, so a change of binding energy between faces includes that of their potentials, and spectra wouldn't show it as it stands. Members can differ in their site and coverage, and their own records have the known errors."], "members": [{"member": "SOCl2", "note": "2p3/2 of S in OS, bonded to O, and to Si and Ni of the surface; its sort is unchecked against measurements", "r²SCAN": 162.77, "RPBE": 162.78, "PBEsol": 162.85}, {"member": "SF4", "note": "2p3/2 of S in F2S, bonded to 2 F, and to Ni of the surface; its sort is unchecked against measurements", "r²SCAN": 164.86, "RPBE": 164.77, "PBEsol": 164.82}, {"member": "SF6", "note": "2p3/2 of S in F3S, bonded to 3 F, and to Ni of the surface; its sort is unchecked against measurements", "r²SCAN": 167.55, "RPBE": 167.33, "PBEsol": 167.35}], "agreement": {"margin": 0.1, "all methods": {"on_each_member's_sign": {"agree": 3, "disagree": 0}, "on_each_pair's_order": {"agree": 3, "disagree": 0}}, "RPBE against r²SCAN": {"on_each_member's_sign": {"agree": 3, "disagree": 0}, "on_each_pair's_order": {"agree": 3, "disagree": 0}, "mean_difference": -0.1, "mean_absolute_difference_as_percent_of_the_mean_size": 0.1, "mean_absolute_difference_in_changes_between_members_as_percent_of_their_mean_size": 4.8}, "PBEsol against r²SCAN": {"on_each_member's_sign": {"agree": 3, "disagree": 0}, "on_each_pair's_order": {"agree": 3, "disagree": 0}, "mean_difference": -0.0533, "mean_absolute_difference_as_percent_of_the_mean_size": 0.1, "mean_absolute_difference_in_changes_between_members_as_percent_of_their_mean_size": 5.9}}}, {"quantity": "shift from the substrate's own line, of a surface atom that the species has changed, in eV", "methods_and_checks": ["Plane-wave PAW DFT in VASP 6.6.1, as the difference of total energies with and without a core hole, corrected on a surface for the hole's periodic images. Each functional takes the same structure, which r²SCAN+rVV10 in our DFT code relaxed, mostly from a learned potential's proposal. Each element's binding energies are tied to one measured line, so the functionals' agreement on their size shows little, and it's their changes between members that test them. The runs have a frozen core, and on our test molecules r²SCAN's 2p shifts of Al, Si, P and S were on average 6 to 7% larger than all-electron PySCF's, by up to 0.6 eV, and some metals' were off by as large a share or more. A small shift whose initial- and final-state parts nearly cancel can be off by a larger one. A member with unlike atoms of an element gives the sort that its note names. Unless the quantity names an element, that atom can be of another element from one member to the next, as the one that binds comes first. Outside metals each face has its own zero, its vacuum level, so a change of binding energy between faces includes that of their potentials, and spectra wouldn't show it as it stands. Members can differ in their site and coverage, and their own records have the known errors."], "members": [{"member": "SOCl2", "note": "2p3/2 of surface Ni bonded to 4 Si, and to S of the species; its sort is unchecked against measurements", "r²SCAN": -0.74, "RPBE": -0.72, "PBEsol": -0.71}, {"member": "SF4", "note": "2p3/2 of surface Ni bonded to 4 Si, and to S of the species; its sort is unchecked against measurements", "r²SCAN": -0.19, "RPBE": -0.19, "PBEsol": -0.19}, {"member": "SF6", "note": "2p3/2 of surface Ni bonded to 4 Si, and to S of the species; its sort is unchecked against measurements", "r²SCAN": 0.41, "RPBE": 0.37, "PBEsol": 0.36}], "agreement": {"margin": 0.1, "all methods": {"on_each_member's_sign": {"agree": 3, "disagree": 0}, "on_each_pair's_order": {"agree": 3, "disagree": 0}}, "RPBE against r²SCAN": {"on_each_member's_sign": {"agree": 3, "disagree": 0}, "on_each_pair's_order": {"agree": 3, "disagree": 0}, "mean_difference": -0.00667, "mean_absolute_difference_as_percent_of_the_mean_size": 4.5, "mean_absolute_difference_in_changes_between_members_as_percent_of_their_mean_size": 5.2}, "PBEsol against r²SCAN": {"on_each_member's_sign": {"agree": 3, "disagree": 0}, "on_each_pair's_order": {"agree": 3, "disagree": 0}, "mean_difference": -0.00667, "mean_absolute_difference_as_percent_of_the_mean_size": 6.0, "mean_absolute_difference_in_changes_between_members_as_percent_of_their_mean_size": 7.0}}}, {"quantity": "F 1s binding energy from the Fermi level, in eV", "methods_and_checks": ["Plane-wave PAW DFT in VASP 6.6.1, as the difference of total energies with and without a core hole, corrected on a surface for the hole's periodic images. Each functional takes the same structure, which r²SCAN+rVV10 in our DFT code relaxed, mostly from a learned potential's proposal. Each element's binding energies are tied to one measured line, so the functionals' agreement on their size shows little, and it's their changes between members that test them. The runs have a frozen core, and on our test molecules r²SCAN's 2p shifts of Al, Si, P and S were on average 6 to 7% larger than all-electron PySCF's, by up to 0.6 eV, and some metals' were off by as large a share or more. A small shift whose initial- and final-state parts nearly cancel can be off by a larger one. A member with unlike atoms of an element gives the sort that its note names. Unless the quantity names an element, that atom can be of another element from one member to the next, as the one that binds comes first. Outside metals each face has its own zero, its vacuum level, so a change of binding energy between faces includes that of their potentials, and spectra wouldn't show it as it stands. Members can differ in their site and coverage, and their own records have the known errors."], "members": [{"member": "SF4", "note": "1s of F, bonded to Si of the surface; its sort is unchecked against measurements", "r²SCAN": 685.0, "RPBE": 684.95, "PBEsol": 685.02}, {"member": "SF6", "note": "1s of F, bonded to Si of the surface; its sort is unchecked against measurements", "r²SCAN": 685.05, "RPBE": 684.98, "PBEsol": 685.05}], "agreement": {"margin": 0.1, "all methods": {"on_each_member's_sign": {"agree": 2, "disagree": 0}, "on_each_pair's_order": {"agree": 0, "disagree": 0, "too_close_to_tell": 1}}, "RPBE against r²SCAN": {"on_each_member's_sign": {"agree": 2, "disagree": 0}, "on_each_pair's_order": {"agree": 0, "disagree": 0, "too_close_to_tell": 1}, "mean_difference": -0.06, "mean_absolute_difference_as_percent_of_the_mean_size": 0.0, "mean_absolute_difference_in_changes_between_members_as_percent_of_their_mean_size": null}, "PBEsol against r²SCAN": {"on_each_member's_sign": {"agree": 2, "disagree": 0}, "on_each_pair's_order": {"agree": 0, "disagree": 0, "too_close_to_tell": 1}, "mean_difference": 0.01, "mean_absolute_difference_as_percent_of_the_mean_size": 0.0, "mean_absolute_difference_in_changes_between_members_as_percent_of_their_mean_size": null}}}]}